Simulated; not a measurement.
{"formula": "Ag7BiF12", "space_group": "R-3", "property": "Bader charges", "method": {"name": "r²SCAN, with Bader's analysis of the density", "program": "our DFT code", "known_error": "In our tests on over 100 crystals, our DFT code's and VASP's mean charges of an element differed by 0.01 e in the median, and by about 0.3 e at most, in perchlorates, where our DFT code's match a calculation with all the electrons."}, "notes": ["Sites are numbered by element in the order of the structure's list, and are given only where an element's atoms differ by 0.05 e or more.", "A Bader charge is not an oxidation state: in a salt it's usually smaller, and in an alloy it also counts how the atoms share the space.", "Our own script averages the atoms' charges, and gives any maximum of the density on a bond between two like atoms of a non-metal or metalloid to those atoms.", "Electrons between the atoms, as in an electride, count as an atom's unless the density has a maximum there.", "The values leave out spin–orbit coupling.", "The remaining notes are on the crystal's structure and ground state.", "Without a U, r²SCAN can turn an insulating oxide or halide with moments into a metal.", "r²SCAN can give a metal moments that are too large, or that the real one lacks, and can choose the wrong order."], "values": {"mean_charges_e": {"Ag": 0.92, "Bi": 2.23, "F": -0.72}, "charges_of_unlike_sites_e": {"Ag1": 0.8, "Ag2": 0.94, "F1": -0.75, "F2": -0.69}, "mean_basin_volumes_Å3": {"Ag": 18.1, "Bi": 17.3, "F": 13.7}}, "structure": {"cell": {"a": 12.812, "c": 6.525}, "sites": [["Ag", "3a", 0, 0, 0], ["Ag", "18f", 0.0116, 0.4343, 0.7899], ["Bi", "3b", 0, 0, 0.5], ["F", "18f", 0.025, 0.8777, 0.7206], ["F", "18f", 0.0428, 0.6155, 0.8275]], "relaxed_in": "r²SCAN", "starting_structure": "a calculated one from the Alexandria database"}, "ground_state": {"method": "r²SCAN", "program": "our DFT code", "energy_above_hull_meV_per_atom": 99, "magnetic_order": "ferromagnetic"}, "notes_on_the_results": {"notes": ["The remaining notes are on the crystal's structure and ground state.", "The ground state's Fermi level lies about 0.3 eV below a gap of about 1.9 eV, with 2 holes between them for every 20 atoms."]}, "run_times": {"this_property": ["Our DFT code, r²SCAN single point with Bader charges (20 atoms, 320 k-points, spin-polarised): 30 s on 16 vCPUs (AMD EPYC)."]}}